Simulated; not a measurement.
{"material": "amorphous La₇₅Mg₂₅ oxynitride with 13% N", "nominal_atomic_percent": {"La": 32.74, "Mg": 10.91, "N": 7.33, "O": 49.03}, "how_its_cells_were_made": "The learned potential PET-MAD-S 1.6 cooled 6 melts of about 101 atoms (starting temperature 3400 to 3900 K) at 76 to 87 K/ps, with its pressure corrected to DFT's, to 45% of their starting temperature, and then to 300 K in a few ps. VASP, in r²SCAN+rVV10 without spin, then relaxed each glass's atoms and volume at 0 K. Springs kept the hot anions from pairing. So fast a quench leaves more disorder than a real glass has, and the composition may really crystallise or unmix.", "cell": "Number 2 of 6. One cell's values scatter about the glass's.", "atoms_in_the_cell": {"La": 34, "Mg": 11, "N": 8, "O": 50}, "structure": {"method": "A learned potential's quench, last relaxed in r²SCAN+rVV10 by our DFT code.", "cubic_cell_side_angstrom": 11.982, "positions_angstrom": {"La": [[10.28, 4.16, 8.68], [2.96, 6.35, 7.44], [6.39, 1.13, 5.07], [3.69, 7.24, 3.42], [6.32, 6.9, 5.8], [4.14, 0.23, 9.6], [7.93, 7.24, 9.0], [7.09, 1.19, 1.87], [10.02, 3.55, 2.25], [5.33, 3.68, 7.67], [11.45, 7.43, 7.45], [9.9, 1.39, 5.59], [6.78, 4.66, 2.54], [1.3, 2.29, 8.78], [9.81, 1.4, 11.38], [10.85, 10.68, 9.07], [9.41, 6.84, 0.38], [5.43, 7.15, 11.79], [2.02, 8.71, 9.97], [9.63, 6.72, 4.15], [2.81, 5.1, 10.54], [8.57, 9.99, 6.24], [7.76, 0.93, 8.4], [0.26, 4.12, 5.41], [7.36, 10.51, 11.45], [1.14, 11.92, 11.78], [9.68, 10.43, 2.51], [0.65, 8.78, 1.37], [0.77, 1.07, 3.01], [6.46, 9.16, 2.91], [6.99, 3.83, 10.8], [3.09, 10.59, 3.74], [3.6, 3.79, 4.15], [3.79, 2.43, 0.67]], "Mg": [[2.12, 10.69, 7.18], [5.07, 8.65, 8.86], [5.16, 10.16, 6.43], [3.11, 1.12, 5.95], [4.07, 10.98, 0.72], [11.94, 10.07, 4.6], [0.38, 3.38, 11.96], [11.92, 5.93, 10.7], [0.93, 5.36, 1.78], [8.25, 4.42, 6.28], [0.72, 7.01, 4.35]], "N": [[0.09, 10.86, 2.43], [7.07, 5.49, 7.7], [7.89, 2.39, 6.58], [0.23, 3.98, 10.04], [3.09, 4.29, 8.3], [8.06, 2.99, 0.67], [2.68, 1.56, 10.75], [3.96, 7.13, 9.81]], "O": [[4.78, 8.86, 4.81], [4.33, 5.69, 5.4], [11.75, 0.65, 10.05], [4.29, 9.38, 1.83], [8.82, 2.7, 9.72], [11.23, 2.53, 3.98], [2.91, 0.31, 1.78], [6.41, 8.6, 7.37], [3.04, 10.59, 11.09], [11.25, 8.25, 5.16], [9.66, 11.81, 7.38], [8.34, 2.17, 3.57], [8.88, 11.55, 10.12], [7.4, 6.15, 11.2], [6.74, 11.44, 6.73], [11.59, 1.88, 0.99], [5.8, 2.06, 9.33], [9.55, 8.8, 8.0], [11.23, 4.97, 0.63], [5.61, 0.02, 0.09], [2.15, 5.6, 3.37], [0.18, 9.79, 11.16], [7.63, 5.29, 4.63], [1.35, 6.75, 0.09], [2.65, 0.56, 7.76], [1.98, 3.73, 1.11], [1.48, 11.12, 5.32], [1.73, 8.52, 3.56], [10.55, 8.18, 2.01], [3.82, 9.9, 8.0], [7.15, 11.27, 3.41], [4.63, 2.49, 5.83], [10.14, 5.37, 6.41], [8.81, 11.87, 0.91], [4.33, 11.69, 5.28], [5.64, 6.66, 2.28], [11.53, 5.49, 3.53], [0.75, 9.53, 8.06], [1.11, 6.25, 6.11], [11.43, 2.75, 7.11], [8.82, 5.65, 2.17], [1.05, 6.73, 9.1], [4.88, 4.56, 11.79], [6.4, 8.77, 10.28], [10.13, 6.4, 9.9], [10.13, 11.07, 4.7], [2.0, 2.32, 4.77], [7.94, 8.36, 4.57], [7.87, 8.86, 1.02], [5.24, 2.78, 2.74]]}}, "density": {"method": "The volume that VASP's r²SCAN+rVV10 gave after the learned potential's quench.", "known_error": "It was 4% from the measured density (root mean square) in 45 oxide glasses and dense films.", "g_per_cm3": 5.7}, "thermal_conductivity": {"method": "Calculated by the harmonic theory of Allen and Feldman, in r²SCAN+rVV10 without spin, by our plane-wave PAW DFT code. That relaxed the cell's atoms again at its volume, to 0.003 eV/Å, and found its force constants by perturbation theory, at 500 eV and Γ. They were interpolated to 4×4×4 wavevectors, with the long-ranged forces of the Born charges. A mode's diffusivity sums its couplings to the others by the heat flux, and we gave that sum's delta function a Gaussian's standard deviation of 0.84 meV, which is four spacings of the lower half of the modes. The modes have Bose–Einstein statistics, and the structure is frozen at every temperature. Anharmonicity, the long free paths of sound waves, any electrons' heat and a film's interfaces are left out.", "known_error": "It usually reads low, and it failed its check on films. For about 55 bulk oxide glasses at room temperature, it gave a median 0.8 of the measured value, and 0.65 to 1.1 for eight in ten. About a quarter of those were measured as diffusivities, which we multiplied by our own heat capacities. For 19 oxide and nitride films the median was 0.8 too, but that range was 0.5 to 1.6, and it predicted the changes between one laboratory's films no better than assuming none. In–Zn and In–Ga–Zn oxides read 0.45 to 0.75, and no oxide of Hf or Zr could be checked. Other temperatures are nearly unchecked, and the cold values can be much lower still, as Si₃N₄'s was at 100 K.", "at_300_k_w_per_m_k": 0.732, "along_x_y_and_z_at_300_k_w_per_m_k": [0.721, 0.752, 0.723], "by_temperature_w_per_m_k": {"100 K": 0.414, "150 K": 0.548, "200 K": 0.636, "250 K": 0.694, "300 K": 0.732, "400 K": 0.777, "500 K": 0.8, "600 K": 0.813}}, "dielectric_response": {"method": "Perturbation theory in r²SCAN+rVV10 by our DFT code, on a shifted 2×2×2 mesh, with the ions' part from the harmonic modes at Γ. One soft mode can dominate that part in a cell.", "known_error": "These weren't themselves checked against measurements. In 356 oxide cells both constants were a median 2% above those of a method in VASP, whose static constant erred by about 25% against measured oxides. That one was 1.6 to 1.8 times too high for five of nine films with much La or Zr, and only 0.4 to 0.6 of the four highest measured constants, those of Nb₂O₅, SrTa₂O₆, LaLuO₃ and a bismuth borate.", "electronic_dielectric_constant": 4.51, "static_dielectric_constant": 24.6, "mean_born_charges_e": {"La": 3.92, "Mg": 1.99, "N": -3.23, "O": -2.59}}, "run_times": ["r²SCAN+rVV10 relaxation, perturbation theory with a field and Allen–Feldman sums in our DFT code (103 atoms): 801 s on 16 vCPUs (AMD EPYC)."]}